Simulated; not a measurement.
{"formula": "Rb2CaCeSe4", "space_group": "P2/m", "property": "band gap", "method": {"name": "HSE06, without phonons or spin–orbit coupling, but for the values that name the coupling", "program": "dft", "known_error": "In our three tests on gaps that end in an empty f level, HSE06 without spin–orbit coupling lay 0 to 1.1 eV above the measured optical gap."}, "notes": ["The change that spin–orbit coupling makes to the gap is from HSE06 made self-consistent with it.", "Coordinates of k are in the reciprocal axes of the conventional cell.", "The remaining notes are on the crystal's structure and ground state.", "r²SCAN leaves the 4f electron of trivalent Ce at the Fermi level, which can make an insulator a metal. A partly filled 4f shell has several states in r²SCAN, and a calculation can end in one that is up to 0.1 eV per atom above the lowest."], "caution": "The crystal's structure or ground state is in some doubt; see the notes after the results.", "values": {"band_gap_eV": 1.74, "gap_type": "indirect", "valence_top_at": "zone-boundary point k = (0.5, 0, −0.5)", "conduction_bottom_at": "zone-boundary point k = (0.5, 0.5, 0)", "least_direct_gap_eV": 1.98, "least_direct_gap_at": "zone-boundary point k = (0.5, 0, −0.5)", "band_gap_with_spin_orbit_eV": 1.63, "least_direct_gap_with_spin_orbit_eV": 1.8}, "structure": {"cell": {"a": 7.372, "b": 4.328, "c": 8.236, "beta": 107.53}, "sites": [["Rb", "1a", 0, 0, 0], ["Rb", "1e", 0.5, 0.5, 0], ["Ca", "1f", 0, 0.5, 0.5], ["Ce", "1g", 0.5, 0, 0.5], ["Se", "2m", 0.246, 0, 0.6976], ["Se", "2n", 0.2764, 0.5, 0.3022]], "relaxed_in": "r²SCAN+rVV10", "starting_structure": "a calculated one from the Alexandria database"}, "ground_state": {"method": "r²SCAN+rVV10", "program": "dft", "energy_above_hull_meV_per_atom": 11, "band_gap_eV": 0.95, "magnetic_order": "none"}, "notes_on_the_results": {"notes": ["The remaining notes are on the crystal's structure and ground state.", "Its Ce comes out tetravalent, with no moment, which is doubtful in a compound without N, O, F or Cl: in our tests Ce was trivalent in all 30 such compounds that had a gap and a measured structure, though most of their formulas ask for that. So the real crystal, if it exists, may have moments on Ce, and then a narrower gap or none, whatever the method's usual error."]}, "run_times": {"this_property": ["HSE06 single point with band energies, 2 runs (8 atoms): 27 s (16 k-points, bands at 1 k-point) and 1.8 min (72 k-points, bands at 5 k-points) on 16 vCPUs (AMD EPYC).", "r²SCAN+SOC single point with band energies (8 atoms, 50 k-points, with a search for the band edges over many further k-points): 8 s on 16 vCPUs (AMD EPYC).", "HSE06+SOC single point (8 atoms, 16 k-points): 2.4 min on 16 vCPUs (AMD EPYC).", "r²SCAN single point, 2 runs (8 atoms): 6 s (36 k-points) and 12 s (168 k-points) on 4 vCPUs (AMD EPYC).", "r²SCAN single point with band energies (8 atoms, 96 k-points, bands at 165 k-points): 10 s on 16 vCPUs (AMD EPYC).", "r²SCAN single point with band energies (8 atoms, 96 k-points, bands at 35 k-points): 21 s on 4 vCPUs (Intel Xeon).", "Together these used 81 vCPU-minutes."]}}